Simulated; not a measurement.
{"material": "amorphous SiO₂/largely crystalline HfO₂ with an oxide layer of 50% Pm and 50% Zr, at 3.6×10¹⁴ cations/cm²", "family": "thinner and thicker dipole layers between amorphous silica and largely crystalline hafnia", "design": {"dopant": "Pm", "codopant": "Zr", "share": 50, "cations": 4}, "added_cations_1e14_per_cm2": {"Pm": 1.81, "Zr": 1.81}, "method": "Learned potentials made this structure. NEP89 quenched the two films, and PET-MAD relaxed them, and then, with every mass set to 25 u, melted the middle of the stack at 5000 K, held it at 3200 K for 4.5 ps, cooled it to 1400 K in 9 ps and then to 100 K, and relaxed it. r²SCAN in our DFT code at 500 eV (PAW, Γ point, dipole correction) then relaxed it for up to 12 steps, towards 0.12 eV/Å. Atoms tagged 0 stayed where the potentials put them, and those tagged 2 moved as one body. The undoped stacks' and crystalline oxides' values were calculated beforehand in our DFT code, with the same PAW files. A threshold shift is the vacuum step of a blank, which is the same stack with a layer of HfO₂, less this stack's. The learned potential is poor for open 4f shells, so it melted La in place of Pm, and only the DFT relaxation tells the two apart. There Pm is trivalent, with its 4f electrons held in the core, so their levels are left out of the gap. The blank's layer has as many cations as this one. What HSE06 adds to the blank is taken from a blank with eight. No cell was tested for whether bonds still join the silica to the hafnia.", "check_against_measurements": "At this dose the method failed its check. With La, Al and Y, mean shifts from the blank were 0.165 V off, where predicting no shift gives 0.166, though the three came out in the measured order. From the stack with no layer, which wasn't the check's zero, they were 0.05 V off. The measured values were interpolated or scaled from other doses, and the other elements and quantities are unchecked at this one. No measured shift was compared for Pm. No measured shift was compared for Zr.", "limits": "There is no silicon channel, gate metal or fixed charge, and the layer was put at the interface by hand. The potentials have no explicit long-range electrostatics. PET-MAD's energies favour large dipoles more than r²SCAN's do, so it probably exaggerates differences between layers. The slab's free faces can set its gap. The melt's height is fixed by an assumed volume for each oxide, which the added thickness mostly repeats.", "note": "This is one small glass. Its step scatters from glass to glass by 0.6 to 1.2 V, depending on the layer, so only the mean of many is a prediction. A state's shares are as our DFT code divides it among the atoms, and another division would give other shares.", "caution": "Some of these results are doubtful; see the notes after them.", "zero_of_the_shifts": "The blank only adds HfO₂ to HfO₂, which should shift nothing, yet its vacuum step lies 0.21 ± 0.05 V from that of the stack with no layer, for an unknown cause. So the zero of these shifts is unsure by about that much, and those from the blank were mostly more negative than the measured ones.", "threshold_shift_of_all_cells_V": {"mean": -0.258, "standard_error": 0.069, "cells": 127, "mean_from_the_stack_with_no_layer": -0.045}, "r2SCAN": {"vacuum_step_hafnia_less_silica_eV": -0.693, "slab_gap_eV": 4.033, "highest_filled_state_shares": {"O": 0.95, "Si": 0.0, "Hf": 0.05, "Pm": 0.0, "Zr": 0.0}, "lowest_empty_state_shares": {"O": 0.37, "Si": 0.01, "Hf": 0.17, "Pm": 0.15, "Zr": 0.3}, "threshold_shift_V": -0.729, "largest_force_left_eV_per_angstrom": 0.067, "dopants": {"Pm": {"effective_coordination_number": 4.6, "oxygen_bond_angstrom": 2.338, "share_of_its_oxygens_on_Si": 0.22, "share_of_its_oxygens_on_Hf": 0.78}, "Zr": {"effective_coordination_number": 5.22, "oxygen_bond_angstrom": 2.081, "share_of_its_oxygens_on_Si": 0.36, "share_of_its_oxygens_on_Hf": 0.73}}, "Si_O_Si_bridges": 42, "oxygens_on_one_Si": 12, "O_O_bonds": 0}, "HSE06_on_that_structure": {"vacuum_step_hafnia_less_silica_eV": -0.76, "slab_gap_eV": 5.126}, "structure_from_the_learned_potentials": {"cell_angstrom": [10.5, 10.5, 28.0], "elements": "O Si Si Si O O O Si O O O O O O O Si O O Si Si O O Si O O Si O O Si O Si O Si O Si O O O Si O O O O O Si Si O O O Si O O O O Si O O Si O O O O O Si O Si O Si Si Si O O O O Hf O O O Hf Hf O Hf O Hf Hf O O Hf O O O O Hf O O O O Hf Hf O O O Hf O O Hf O O O O Hf O Hf Hf O O Hf Hf Hf O O O O O O O O O Hf O O Hf Hf Hf Hf O O O O Hf O O O O Pm O O O O Zr O O O Pm Zr", "tags": "00010101100101010011101101110001011110000001000010010101011110101100010112121211111222221212111212222222112122211212121121221211112122121122211111111111111", "positions_angstrom": [[7.743, 0.365, 5.677], [9.655, 6.299, 8.296], [7.18, 1.645, 6.552], [9.316, 6.911, 11.44], [1.966, 5.513, 5.879], [2.306, 3.378, 9.749], [10.245, 7.582, 7.511], [2.828, 9.826, 10.328], [2.521, 0.88, 10.674], [6.762, 8.245, 5.483], [7.498, 1.3, 8.13], [6.927, 4.017, 19.029], [8.402, 5.485, 7.645], [6.445, 9.8, 12.534], [0.429, 5.288, 8.217], [9.628, 1.822, 12.27], [3.124, 0.401, 6.904], [3.268, 7.054, 7.641], [2.43, 9.167, 13.066], [1.595, 6.407, 12.749], [8.524, 8.296, 11.876], [9.973, 4.476, 5.926], [4.298, 5.805, 11.412], [5.112, 6.719, 12.5], [5.882, 6.712, 7.47], [8.287, 4.369, 13.146], [0.293, 7.139, 12.069], [7.355, 9.989, 10.153], [1.796, 0.036, 7.773], [5.55, 1.588, 6.353], [4.544, 6.226, 8.228], [2.03, 9.023, 11.507], [3.195, 3.532, 8.32], [9.302, 6.692, 9.842], [6.214, 1.503, 15.813], [0.256, 2.104, 11.114], [8.569, 3.06, 12.217], [1.057, 1.199, 8.668], [6.973, 10.341, 8.679], [4.412, 6.795, 5.343], [4.245, 4.676, 7.846], [9.366, 8.758, 5.491], [4.045, 2.17, 8.429], [4.606, 4.259, 11.734], [7.913, 9.271, 6.072], [8.308, 4.665, 6.248], [7.144, 5.593, 5.444], [2.264, 9.379, 8.819], [2.676, 6.022, 11.634], [2.872, 6.86, 6.064], [5.365, 10.351, 8.321], [4.626, 6.288, 9.859], [7.734, 9.245, 7.72], [4.401, 9.676, 10.765], [6.051, 6.814, 5.858], [1.068, 5.337, 13.788], [7.751, 3.126, 6.222], [7.796, 9.741, 11.655], [1.419, 10.004, 14.012], [3.895, 9.805, 13.314], [9.152, 4.238, 14.561], [1.903, 3.441, 7.308], [8.68, 5.689, 12.273], [0.908, 4.65, 6.785], [3.23, 2.288, 14.584], [4.945, 10.374, 12.17], [0.64, 10.018, 6.802], [0.274, 8.526, 6.311], [4.538, 0.976, 7.471], [1.505, 1.974, 10.052], [1.712, 7.989, 5.673], [8.897, 0.354, 12.062], [4.569, 7.505, 15.398], [2.19, 5.781, 20.835], [0.838, 2.277, 18.211], [10.164, 2.286, 20.629], [0.92, 3.504, 16.07], [2.191, 9.282, 20.838], [4.478, 2.075, 18.56], [3.235, 3.786, 16.148], [5.834, 10.462, 15.978], [9.564, 2.466, 15.625], [8.808, 0.422, 18.959], [3.657, 9.28, 22.236], [6.321, 0.537, 21.134], [7.436, 2.288, 20.836], [4.909, 5.786, 20.652], [6.321, 7.535, 21.134], [10.094, 1.703, 13.815], [4.952, 0.534, 22.608], [5.157, 2.438, 16.651], [7.767, 4.037, 22.652], [2.692, 7.571, 15.96], [3.635, 0.43, 19.057], [1.279, 3.894, 19.06], [7.434, 9.287, 20.839], [9.513, 2.894, 17.699], [3.657, 2.28, 22.236], [8.914, 2.285, 22.216], [10.206, 7.536, 22.583], [7.766, 0.538, 22.651], [10.162, 5.784, 20.629], [3.656, 5.78, 22.234], [4.908, 9.286, 20.653], [1.016, 8.093, 18.853], [2.145, 0.788, 15.479], [2.509, 7.53, 22.652], [0.35, 0.989, 16.247], [2.509, 4.03, 22.652], [4.952, 7.532, 22.609], [1.077, 0.53, 21.117], [6.172, 7.29, 19.097], [4.929, 3.087, 13.345], [1.077, 4.03, 21.114], [6.193, 1.032, 18.857], [2.508, 0.53, 22.657], [7.903, 2.079, 18.623], [8.914, 5.784, 22.216], [4.729, 6.019, 18.478], [4.0, 4.164, 18.101], [10.207, 4.032, 22.585], [0.568, 7.481, 15.63], [10.204, 0.535, 22.584], [4.952, 4.034, 22.61], [8.578, 7.695, 18.675], [4.91, 2.287, 20.653], [8.909, 9.344, 16.614], [6.255, 5.954, 17.106], [2.625, 9.342, 18.661], [3.591, 7.588, 17.948], [2.192, 2.279, 20.838], [7.875, 5.851, 18.415], [1.076, 7.531, 21.114], [8.913, 9.285, 22.216], [9.782, 9.23, 18.518], [7.436, 5.786, 20.837], [2.321, 5.647, 16.36], [7.397, 7.524, 14.832], [7.767, 7.535, 22.651], [6.321, 4.036, 21.135], [10.162, 9.285, 20.629], [6.332, 2.04, 14.317], [1.028, 0.303, 18.943], [2.675, 1.987, 17.211], [6.59, 8.604, 16.909], [4.463, 4.626, 14.782], [2.552, 9.592, 16.582], [4.893, 1.458, 12.152], [6.726, 4.54, 13.525], [0.237, 5.443, 15.726], [7.722, 1.819, 16.461], [9.225, 5.546, 17.026], [2.356, 7.627, 13.668], [9.489, 8.836, 14.633], [5.83, 6.336, 14.326]]}, "structure_after_r2SCAN": {"cell_angstrom": [10.5, 10.5, 28.0], "elements": "O Si Si Si O O O Si O O O O O O O Si O O Si Si O O Si O O Si O O Si O Si O Si O Si O O O Si O O O O O Si Si O O O Si O O O O Si O O Si O O O O O Si O Si O Si Si Si O O O O Hf O O O Hf Hf O Hf O Hf Hf O O Hf O O O O Hf O O O O Hf Hf O O O Hf O O Hf O O O O Hf O Hf Hf O O Hf Hf Hf O O O O O O O O O Hf O O Hf Hf Hf Hf O O O O Hf O O O O Pm O O O O Zr O O O Pm Zr", "tags": "00010101100101010011101101110001011110000001000010010101011110101100010112121211111222221212111212222222112122211212121121221211112122121122211111111111111", "positions_angstrom": [[7.743, 0.365, 5.677], [9.655, 6.299, 8.296], [7.18, 1.645, 6.552], [9.379, 6.903, 11.412], [1.966, 5.513, 5.879], [2.323, 3.384, 9.744], [10.245, 7.582, 7.511], [2.862, 9.814, 10.293], [2.598, 0.878, 10.624], [6.762, 8.245, 5.483], [7.498, 1.3, 8.13], [7.064, 3.984, 18.731], [8.402, 5.485, 7.645], [6.446, 9.721, 12.5], [0.429, 5.288, 8.217], [9.667, 1.764, 12.174], [3.124, 0.401, 6.904], [3.268, 7.054, 7.641], [2.442, 9.138, 12.974], [1.707, 6.37, 12.627], [8.587, 8.277, 11.867], [9.973, 4.476, 5.926], [4.403, 5.784, 11.354], [5.223, 6.662, 12.448], [5.882, 6.712, 7.47], [8.39, 4.308, 13.026], [0.359, 7.124, 12.039], [7.356, 9.948, 10.138], [1.796, 0.036, 7.773], [5.55, 1.588, 6.353], [4.544, 6.226, 8.228], [2.015, 9.022, 11.43], [3.195, 3.532, 8.32], [9.322, 6.725, 9.818], [6.402, 1.39, 15.557], [0.296, 2.054, 11.047], [8.622, 3.004, 12.085], [1.057, 1.199, 8.668], [6.973, 10.341, 8.679], [4.412, 6.795, 5.343], [4.245, 4.676, 7.846], [9.366, 8.758, 5.491], [4.045, 2.17, 8.429], [4.703, 4.225, 11.594], [7.913, 9.271, 6.072], [8.308, 4.665, 6.248], [7.144, 5.593, 5.444], [2.264, 9.379, 8.819], [2.77, 6.015, 11.493], [2.872, 6.86, 6.064], [5.365, 10.351, 8.321], [4.719, 6.322, 9.826], [7.734, 9.245, 7.72], [4.416, 9.589, 10.738], [6.051, 6.814, 5.858], [1.232, 5.247, 13.624], [7.751, 3.126, 6.222], [7.803, 9.699, 11.638], [1.378, 9.906, 13.905], [3.86, 9.876, 13.26], [9.298, 4.179, 14.391], [1.903, 3.441, 7.308], [8.766, 5.643, 12.175], [0.908, 4.65, 6.785], [3.356, 2.262, 14.34], [4.976, 10.342, 12.106], [0.64, 10.018, 6.802], [0.274, 8.526, 6.311], [4.538, 0.976, 7.471], [1.556, 1.962, 10.03], [1.712, 7.989, 5.673], [8.913, 0.308, 12.008], [4.719, 7.481, 15.239], [2.353, 5.739, 20.532], [1.006, 2.233, 17.988], [10.326, 2.244, 20.325], [1.094, 3.465, 15.867], [2.354, 9.24, 20.535], [4.652, 2.027, 18.27], [3.339, 3.749, 15.921], [6.074, 10.346, 15.75], [9.718, 2.415, 15.45], [8.985, 0.383, 18.699], [3.819, 9.238, 21.932], [6.484, 0.496, 20.83], [7.599, 2.247, 20.533], [5.071, 5.745, 20.348], [6.484, 7.493, 20.831], [10.219, 1.636, 13.672], [5.114, 0.492, 22.305], [5.32, 2.315, 16.362], [7.93, 3.996, 22.349], [2.842, 7.546, 15.79], [3.772, 0.43, 18.841], [1.47, 3.883, 18.766], [7.596, 9.245, 20.536], [9.679, 2.863, 17.497], [3.819, 2.238, 21.932], [9.076, 2.244, 21.913], [10.368, 7.494, 22.28], [7.928, 0.496, 22.348], [10.325, 5.743, 20.325], [3.818, 5.739, 21.93], [5.071, 9.244, 20.349], [1.194, 8.065, 18.538], [2.304, 0.748, 15.261], [2.671, 7.488, 22.349], [0.539, 0.985, 16.085], [2.671, 3.989, 22.348], [5.115, 7.49, 22.306], [1.24, 0.489, 20.813], [6.356, 7.242, 18.779], [5.063, 3.039, 13.187], [1.239, 3.989, 20.81], [6.358, 0.971, 18.588], [2.671, 0.488, 22.353], [8.066, 2.025, 18.364], [9.076, 5.743, 21.913], [4.905, 5.974, 18.176], [4.204, 4.114, 17.812], [10.37, 3.99, 22.281], [0.7, 7.43, 15.423], [10.367, 0.493, 22.281], [5.115, 3.992, 22.307], [8.741, 7.686, 18.304], [5.072, 2.246, 20.35], [9.071, 9.382, 16.326], [6.443, 5.936, 16.77], [2.832, 9.311, 18.428], [3.75, 7.541, 17.754], [2.354, 2.237, 20.535], [8.035, 5.81, 18.154], [1.239, 7.49, 20.811], [9.075, 9.243, 21.913], [9.974, 9.219, 18.205], [7.598, 5.744, 20.534], [2.479, 5.623, 16.175], [7.609, 7.479, 14.66], [7.929, 7.493, 22.347], [6.484, 3.994, 20.831], [10.324, 9.243, 20.325], [6.503, 1.931, 14.057], [1.198, 0.242, 18.67], [2.847, 1.933, 16.963], [6.902, 8.521, 16.651], [4.591, 4.587, 14.606], [2.741, 9.569, 16.352], [4.982, 1.416, 11.974], [6.84, 4.478, 13.408], [0.41, 5.395, 15.554], [7.888, 1.77, 16.22], [9.381, 5.471, 16.802], [2.494, 7.586, 13.526], [9.66, 8.723, 14.399], [5.994, 6.27, 14.267]]}, "notes_on_the_results": {"known_limit": "Where our DFT code holds a lanthanide's 4f shell in the core, it uses pslibrary's PAW files with an added f projector. That projector was set by agreement with VASP, so a repeat in VASP isn't wholly independent. "}, "run_times": ["melt and quench of 2 cells with the learned potential PET-MAD, 64 runs (155 atoms): 2,363 to 4,359 s each on 4 vCPUs (AMD EPYC, Intel Xeon).", "r²SCAN relaxation in our DFT code, 127 runs (155 atoms): 109 to 729 s each on 16 vCPUs (AMD EPYC, Intel Xeon).", "HSE06 single point in our DFT code, 4 runs (155 atoms): 402 to 594 s each on 16 vCPUs (AMD EPYC)."]}